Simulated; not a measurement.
{"formula": "Li2MgSnCl6", "space_group": "R3", "property": "relaxed structure and formation energy", "method": {"name": "r²SCAN", "program": "dft", "known_error": "On oxides and halides in our tests, it missed measured formation enthalpies by 0.07 eV per atom and volumes by 1% on average. Its competing phases and elements may have used any of our builds. Put on one zero, their energies agreed within 0.13 meV per atom in nine of ten, but about one magnetic run in fifty ended in another state."}, "notes": ["A learned potential took the relaxation's first steps, and DFT finished it. No distortion of lower symmetry was looked for, except any that an order of spins or orbitals brings, so the crystal may be unstable against one.", "The values with spin–orbit coupling rest on a further run, with no atom moved. All the others leave it out.", "The hull is built from a list of measured and predicted phases of these elements, in the same method. Most of those were relaxed by a learned potential and then loosely by DFT, which in a few left the potential's cell as it was.", "A label such as Li1 counts that element's sites, in the structure's order.", "The formation energy is relative to bcc Li, hcp Mg, grey Sn and Cl₂ molecules.", "Our list of phases has no other structure of this formula, so none was compared.", "The gap of a halide in r²SCAN is typically 25 to 35% too narrow, by our tests."], "values": {"formation_energy_eV_per_atom": -1.778, "energy_above_hull_meV_per_atom": 45, "cohesive_energy_eV_per_atom": 3.37, "band_gap_eV": 3.91, "gap_is_direct": false, "least_direct_gap_eV": 3.94, "density_g_per_cm3": 2.74, "volume_Å3_per_atom": 22.38, "magnetic_order": "none", "formation_energy_with_spin_orbit_eV_per_atom": -1.775, "band_gap_with_spin_orbit_eV": 3.85, "least_direct_gap_with_spin_orbit_eV": 3.87, "dimensions_of_bonding": 3, "is_polar": true, "nearest_neighbours_Å": {"Li–Cl": 2.46, "Mg–Cl": 2.52, "Sn–Cl": 2.8}, "neighbours": {"Li1": "6 Cl (3 at 2.46 and 3 at 2.73 Å) [LiCl₆ octahedron, uneven bonds, angles 82 to 98°]", "Li2": "6 Cl (3 at 2.52 and 3 at 2.74 Å) [LiCl₆ octahedron, angles 76 to 99°]", "Mg": "6 Cl (3 at 2.52 and 3 at 2.53 Å) [MgCl₆ octahedron, angles 83 to 98°]", "Sn": "6 Cl (3 at 2.80 and 3 at 2.88 Å) [SnCl₆ octahedron, angles 81 to 102°]", "Cl1": "1 Mg at 2.52 Å, 2 Li at 2.52 and 2.73 Å and 1 Sn at 2.88 Å", "Cl2": "2 Li at 2.46 and 2.74 Å, 1 Mg at 2.53 Å and 1 Sn at 2.80 Å"}, "shortest_distances_of_other_pairs_Å": {"Li–Mg": 3.54, "Li–Sn": 3.56}, "lowest_mixture_of_other_formulas": [{"formula": "Li2MgCl4", "space_group": "Imma", "share_of_atoms": 0.7, "formation_energy_eV_per_atom": -2.116, "structure_is_from": "the Materials Project"}, {"formula": "SnCl2", "space_group": "Pnma", "share_of_atoms": 0.3, "formation_energy_eV_per_atom": -1.143, "structure_is_from": "the Materials Project"}], "energy_above_that_mixture_meV_per_atom": 45}, "structure": {"cell": {"a": 6.565, "c": 17.994}, "sites": [["Li", "3a", 0, 0, 0], ["Li", "3a", 0, 0, 0.4929], ["Mg", "3a", 0, 0, 0.6898], ["Sn", "3a", 0, 0, 0.1979], ["Cl", "9b", 0.0044, 0.335, 0.7591], ["Cl", "9b", 0.0182, 0.6257, 0.2663]], "relaxed_in": "r²SCAN", "before_relaxation": {"source": "a calculated one from the Alexandria database", "space_group": "R3", "cell": {"a": 6.624, "c": 18.19}, "sites": [["Li", "3a", 0, 0, 0], ["Li", "3a", 0, 0, 0.4939], ["Mg", "3a", 0, 0, 0.6907], ["Sn", "3a", 0, 0, 0.1974], ["Cl", "9b", 0.0052, 0.3346, 0.7599], ["Cl", "9b", 0.0203, 0.6298, 0.2676]]}}, "notes_on_the_results": {"notes": ["Through its 6 Cl, Li1 shares a face with 1 Sn, edges with 3 Mg, and corners with 6 Li (Li–Cl–Li 130 to 142°) and 3 Sn. Through its 6 Cl, Li2 shares a face with 1 Mg, edges with 3 Sn, and corners with 6 Li (Li–Cl–Li 130 to 142°) and 3 Mg. Through its 6 Cl, Mg shares a face with 1 Li, edges with 3 Li, and corners with 3 Li and 6 Sn. Through its 6 Cl, Sn shares a face with 1 Li, edges with 3 Li, and corners with 3 Li and 6 Mg.", "No moments survive from a start with parallel spins.", "The band gap is indirect, from a point near k = (0, 0.19, 1.47) to the zone-boundary point k = (0, 0, 1.5). At their nearest, the two edges' k-points lie 0.21 Å⁻¹ apart. The least direct gap lies at the zone-boundary point k = (0, 0, 1.5). Here k is in the reciprocal axes of the conventional cell."]}, "run_times": {"relaxation_and_ground_state": ["The learned potential PET-MAD, first guess at the structure, which DFT may not use (10 atoms): 12 s on 4 vCPUs (AMD EPYC).", "r²SCAN single point, 3 runs (10 atoms): from 8 s (3×3×3 k-mesh) to 16 s (6×6×6 k-mesh) on 4 vCPUs (Intel Xeon), summing to 39 s.", "r²SCAN relaxation (10 atoms, 50 k-points, 4 steps): 12 s on 4 vCPUs (Intel Xeon).", "r²SCAN single point with band energies, 3 runs (10 atoms, 50 k-points): from 11 s (bands at 22 k-points) to 27 s (bands at 64 k-points) on 4 vCPUs (Intel Xeon), summing to 56 s.", "r²SCAN+SOC single point with band energies (10 atoms, 3×3×3 k-mesh, bands at 9 k-points): 8 s on 16 vCPUs (Intel Xeon).", "Together these used 10 vCPU-minutes."]}}